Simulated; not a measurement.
{"formula": "Be2TeS", "space_group": "I-42d", "property": "point defect", "of": {"defect": "interstitial H"}, "method": {"name": "DD-RSH-CAM supercell at one k-point, with the atoms held where r²SCAN left them after a search in PBEsol, and corrected for its size", "program": "VASP 6.6.1, with our DFT code for the band gap and the permittivities, and pydefect 0.10.1 for the correction", "known_error": "Hydrogen's levels were 0.13 eV from measured ones on average in eight semiconductors."}, "notes": ["Charges from +1 to −1 were calculated, in a supercell of 48 atoms whose images lie 9.8 Å apart. There, at one mean-value k-point, away from Γ, VASP relaxed eleven defect structures with PBEsol, and then, with r²SCAN, the best at each charge that the defect held. A relaxation stops, often at its first step in the second functional, once it is predicted to gain under 4 meV more in the first or 8 meV in the second, and that gain is counted. One that runs out of steps may have up to 50 meV left. The size correction (after Kumagai and Oba) uses a static permittivity of 8.0 to 8.1 by axis.", "VASP then ran DD-RSH-CAM on four of the defect's structures and on the perfect cell, with the atoms held. Those are the states that were stable in r²SCAN or might become so, and the hybrid hasn't tested any other charge. The valence-band top is the perfect cell's highest level, moved by r²SCAN's step from its k-point to the true top, and the gap of 3.3 eV is DD-RSH-CAM's by our DFT code. These values leave out spin–orbit coupling, which narrows the ground state's gap by 0.12 eV. DD-RSH-CAM's share of exact exchange falls from 100% at short range to 16% at long range, which is the inverse of the crystal's electronic permittivity, and is half way between at 0.4 Å.", "Only its likeliest places were calculated, so a lower one may have been missed. Only the nearest neighbours are listed, so longer bonds may be left out.", "The remaining notes are on the crystal's structure and ground state.", "The gap in r²SCAN is typically 20 to 30% too narrow, by our tests.", "With spin–orbit coupling a gap in r²SCAN is usually too narrow, so it needn't be nearer the real one than the gap without."], "structure": {"cell": {"a": 5.266, "c": 10.492}, "sites": [["Be", "8d", 0.2965, 0.25, 0.125], ["Te", "4a", 0, 0, 0], ["S", "4b", 0, 0, 0.5]], "relaxed_in": "r²SCAN", "starting_structure": "a calculated one from the Alexandria database"}, "values": {"host_band_gap_eV": 3.33, "stable_charges": [1, -1], "transition_levels": [{"charges": "+1/-1", "above_valence_band_eV": 1.5, "below_conduction_band_eV": 1.83}]}, "ground_state": {"method": "r²SCAN", "program": "our DFT code", "energy_above_hull_meV_per_atom": 72, "magnetic_order": "none"}, "notes_on_the_results": {"notes": ["As the Fermi level rises through the gap, the defect's charge goes from +1 to −1. (+1/−1) lies 1.50 eV above the valence-band top and 1.83 eV below the conduction-band bottom. It takes more than one electron at once (negative U), and there the charge 0 lies 0.44 eV higher.", "Counting from the valence-band top, the study from r²SCAN's energies, in HSE06's gap of 3.0 eV, has (+1/−1) at 1.26 eV. That puts (+1/−1) 1.73 eV below HSE06's conduction-band bottom.", "At a charge of +1, it has 1 S at 1.36 Å, and one Be atom has moved 0.8 Å away from it. At a charge of −1, it has 2 Be at 1.43 Å."]}, "run_times": {"this_property": ["Our DFT code, r²SCAN DFPT permittivity and Born charges with their ground state (8 atoms, 5×5×5 k-mesh, further k-points of its own for the field's response): 10 s on 16 vCPUs (AMD EPYC).", "Our DFT code, RPA@r²SCAN dielectric matrix at one q-point with its ground state (8 atoms, 9 k-points, 1,306 empty bands, 150 eV screening cutoff): 67 s on 16 vCPUs (Intel Xeon).", "Our DFT code, DD-RSH-CAM single point (8 atoms, 75 k-points): 11 s on 16 vCPUs (AMD EPYC).", "Our DFT code, DD-RSH-CAM's screened stand-in single point with band energies (8 atoms, 75 k-points, bands at 1 k-point): 43 s on 16 vCPUs (Intel Xeon).", "Our DFT code, HSE06 single point with band energies (8 atoms, 75 k-points, bands at 1 k-point): 39 s on 16 vCPUs (Intel Xeon).", "Our DFT code, r²SCAN single point with band energies (8 atoms, 147 k-points, bands at 4 k-points): 8 s on 4 vCPUs (Intel Xeon).", "Our DFT code, r²SCAN DFPT Γ-point phonons, permittivity and Born charges with their ground state (8 atoms, 5×5×5 k-mesh, further k-points of its own for the field's response): 18 s on 16 vCPUs (AMD EPYC).", "pydefect, finite-size charge corrections, 22 runs: 2 to 3 s each on 4 vCPUs (Intel Xeon), summing to 56 s.", "Its runs, timed or not, include those on the perfect crystal, and the semilocal search for the defect's structures."]}}